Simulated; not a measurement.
{"formula": "AlWO4", "space_group": "C2/m", "property": "core-level shift in X-ray photoemission", "of": {"line": "Al 2p", "reference": "aluminium, in space group 225"}, "method": {"name": "r²SCAN without a U or spin–orbit coupling, with a core electron taken out of one atom in a supercell of 72 atoms, and the valence electrons relaxed (ΔSCF). Our own script subtracts the reference crystal's result", "program": "VASP 6.6.1, with our DFT code and pydefect 0.10.1 for a charged supercell's images", "known_error": "In our tests on 16 lines of oxides with a gap, 11 shifts were 0.4 to 1.5 eV above the measured ones, by 1.1 on average, and the others, which were Ti's and those of the narrow-gap Bi₂O₂Se, were up to 0.8 below them."}, "notes": ["The hole leaves the supercell charged. The screening part includes a correction of +0.44 eV for its periodic images, with the electrons' permittivity of 4.1 to 6.8 that our DFT code gives in r²SCAN.", "Where Al is bonded to oxygen or fluorine, as here, its line is less sure than usual. In our tests on oxides, a second code's shifts differed from VASP's by 0.3 to 0.5 eV.", "Counted from the valence band's top, as the known error's measurements of such crystals are too, a shift tells as much of that top as of the atom's charge. Counted from the Fermi level, as most spectra are, the line would lie higher by up to that top's real distance from the conduction band. The top is r²SCAN's, whose error differs between kinds of state, so a small shift between two crystals with unlike tops may be the functional's.", "A positive shift is a higher binding energy than the reference's. The initial-state part is from the level's depth in the ground state, and the screening part is positive where the hole is screened less well than in the reference. Satellites, vibrations and surfaces are left out.", "The level's depth is from the crystal's own cell, and the screening part from two runs of the supercell with the same settings, with the hole and without. There the hole's atom is a species of its own, and the others may have softer PAW files.", "The reference was calculated at its measured structure.", "The remaining notes are on the crystal's structure and ground state.", "In our tests on oxides, the gap in r²SCAN with a U missed measured ones by 0.5 eV on average, and was about as often too wide as too narrow."], "caution": "The crystal's structure or ground state is in some doubt; see the notes after the results.", "structure": {"cell": {"a": 9.114, "b": 5.726, "c": 4.563, "beta": 92.34}, "sites": [["Al", "4i", 0.2393, 0, 0.5107], ["W", "4g", 0, 0.272, 0], ["O", "4i", 0.0972, 0, 0.8008], ["O", "4i", 0.3849, 0, 0.2219], ["O", "8j", 0.1506, 0.2544, 0.3028]], "relaxed_in": "r²SCAN+U (U = 3 eV on W)", "starting_structure": "a measured one from the Crystallography Open Database"}, "values": {"binding_energy_from_the_valence_band_top_eV": 73.15, "binding_energy_shift_eV": 0.45, "initial_state_part_eV": -1.5, "screening_part_eV": 1.95, "counted_from": "the valence band's top", "reference_counted_from": "the Fermi level"}, "ground_state": {"method": "r²SCAN+U", "program": "our DFT code", "energy_above_hull_meV_per_atom": 0, "magnetic_order": "none"}, "notes_on_the_results": {"notes": ["The remaining notes are on the crystal's structure and ground state.", "One compound that might be among its lowest competing phases, W₈O₂₁ (from the Materials Project, space group Pbam, with 116 atoms in its primitive cell), went uncalculated, so the energy above the hull may be too low."]}, "run_times": {"this_property": ["Our DFT code, r²SCAN DFPT permittivity and Born charges with their ground state (12 atoms, 160 k-points, further k-points of its own for the field's response): 14 s on 16 vCPUs (AMD EPYC).", "pydefect, image-charge correction: 2 s on 4 vCPUs (Intel Xeon).", "Its runs, timed or not, include those on its reference."]}}